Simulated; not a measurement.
{"fragment": "WCl", "formula": "WCl", "covered_by": "O*, 18 in the cell, or 14.5 a nm²", "face": "tetragonal WSi₂(112)", "about": "Part of a network of reactions for the thermal atomic layer deposition of WSi2 on itself. The slab was cut from the crystal at rev-vdW-DF2's lattice (a = 3.226, c = 7.858 Å), and is 8.4 Å thick, with its lowest 57% of atoms held and Si outermost. In rev-vdW-DF2 it had the lowest surface energy of 19 endings of 9 low-index faces that aren't polar, each in its smallest cell, at chemical potentials midway between those of the film's equilibria with its two neighbouring solids. In rev-vdW-DF2's tests of this slab with Cl, CO and an adatom, a finer k-mesh than the energies' moved an energy of adsorption by up to 0.005 eV (0.3%), a wider cell (where the site was the same) by 0.04 eV (2.4%), and more held layers by 0.09 eV (5.5%), where the percentages are of those energies' mean size. Its outer atoms shift off their symmetric places, in patterns that lie within 0.02 eV a cell of one another. The film is taken to be this form of the crystal, though it may grow in another, or be amorphous.", "method": "Plane-wave PAW DFT in our DFT code. rev-vdW-DF2 made the structures and vibrations, from starts that learned potentials proposed, and r²SCAN+rVV10, optB88-vdW and RPBE are single points on those structures. optB88-vdW is close kin to rev-vdW-DF2, so their agreement shows little. RPBE has no dispersion, so it binds large fragments too weakly, to the slab and to each other. A star marks what is adsorbed. Energies are electronic, with no zero-point energy unless they say so. PET-MAD ran with D3 dispersion. The slab is W24Si60, with its lowest 48 atoms held, in a cell of 1.24 nm² by 25 Å, with a dipole correction. Its k-mesh is 2×2 shifted for structures and 3×3 for energies, which are extrapolated from a Gaussian smearing of 0.2 eV. Each energy had a search for lower electronic states. rev-vdW-DF2's also tested for a magnet, and the other methods have spin only where it found one. In a bond or a structure the slab's atoms are marked (s) and the layer's (l), and z is from the slab's highest atom under the layer alone. Atoms count as bonded within 1.22 times the sum of their covalent radii plus 0.1 Å, and hollows of different stacking aren't told apart. Wavenumbers are with the slab held still, so by the reduced mass the stretch of a bond to one of its atoms is too low, by up to about half where that atom is much the lighter. The layer is held still too, so the stretch of a heavy atom's bond to one of its light atoms can be several times too low. The layer's copies are spectators, and whatever the equation names is added to them. Every structure has that same count, which stay whole on the slab but are arranged anew, and its energy is taken against the layer alone, as its own search arranged it, which needn't be the lowest way. What is added can squeeze the spectators into the rest of a small cell, which can cost more than on a wide face at this coverage. Only a metal atom that is added, bare or in a complex, may bond to spectators, and not if one of its ligands is their like. Any other bond to one counts as another species, and so as another step. Whether such a layer would form, or last at a process's temperature, isn't tested here.", "the_layer_alone_in_rev-vdW-DF2": {"copies_by_their_bonds": {"O to 2 Si": 12, "O to 1 Si and 1 W": 3, "O to 2 Si and 1 W": 3}, "copies_under_a_slab_atom": 3, "it_rebuilds_the_face": "It moves atoms of the slab by up to about 1.5 Å."}, "known_errors": ["Against 9 binding energies of H, O and small molecules on Ru, Rh and Ir, derived from measurements, the mean absolute error was 0.33 eV (29% of the mean size) in rev-vdW-DF2, 0.49 (43%) in r²SCAN+rVV10, 0.33 (29%) in optB88-vdW and 0.29 (25%) in RPBE. In rev-vdW-DF2, all of them were too strong. RPBE's error is mostly that of NH₃ and two alkanes, which it binds too weakly or not at all. In rev-vdW-DF2, 7 differences between them of over 0.2 eV (0.61 on average) were 25% off, and 100% had the right sign. So rev-vdW-DF2 missed our pass mark (0.2 eV and 25%, with differences under 50% off and 85% right in sign). Trends between faces are barely tested. No measured case had a halogen, a precursor or a large ligand, or was on Mo or a compound.", "In all 26 whole reactions that were checked against tabulated enthalpies (of metal halides, carbonyls and RuO₄), all four methods put the way from the gaseous precursor to the film too far uphill, by a mean 1.6 to 1.9 eV a molecule (47% to 57% of the mean size). Their spread doesn't show this error, and how it's shared among the steps is unknown.", "That check is of clean faces. Among spectators only two values were checked, water's binding among O on Ru and CO's barrier to burning among O on Rh (with 0.44 of a layer, against the measured 0.5), and the mean absolute error was 0.18 eV (20% of the mean size) in rev-vdW-DF2, 0.33 (37%) in r²SCAN+rVV10, 0.18 (21%) in optB88-vdW and 0.27 (30%) in RPBE. These are too few for a pass.", "A lower arrangement may exist. A fragment that is no step's reactant has seldom had such a start.", "Of 161 random states and tops on covered faces, a search twice as long from another seed found one lower by over 0.1 eV for 29 (18%), by 1.12 eV at most, and only a higher one for 25. It found one for 1 of the 2 that had none.", "In 14 random cases with no spin in the narrower cells, VASP's r²SCAN+rVV10 gave the saddles' heights over their two ends within 0.008 eV of this program's on average (1.0% of their mean size), and 0.04 eV at worst."], "search": "The learned potential PET-MAD relaxed 118 starts, and then 64 changes to the lowest. Some were set aside, as one of the slab's atoms left its site (30 starts); a spectator rose out of contact with the slab (5 starts); two spectators came within bonding distance (4 starts); it broke up (2 starts). Another learned potential relaxed the lowest again. DFT relaxed 5 of the proposed structures.", "reaction": "W(solid) + HCl(g) → WCl* + 0.5 H2(g)", "its_energy_eV": {"covered": {"rev-vdW-DF2": 0.21, "r²SCAN+rVV10": 0.18, "optB88-vdW": 0.37, "RPBE": 0.58, "range": "0.40 eV, 119% of their mean size (0.19 eV without RPBE)", "signs": "agree"}, "clean": {"rev-vdW-DF2": -1.04, "r²SCAN+rVV10": -1.15, "optB88-vdW": -1.11, "RPBE": -0.97}}, "rise_from_the_clean_face_eV": {"rev-vdW-DF2": 1.25, "r²SCAN+rVV10": 1.33, "optB88-vdW": 1.48, "RPBE": 1.55, "range": "0.30 eV, 21% of their mean size (0.23 eV without RPBE)", "signs": "agree"}, "in_rev-vdW-DF2": {"bonded": "W to 5 Si and 2 W; W to a spectator's O (×2)", "bonded_on_the_clean_face": "W to 5 Si and 2 W", "bonds_to_the_slab_Å": {"W1–Si(s)": [2.59, 2.6, 2.69, 2.97, 3.05], "W1–W(s)": [3.29, 3.29]}, "own_bonds_Å": {"W1–Cl2": 2.3}, "bader_charge_e": 0.95, "bader_charges_e": {"W1": 1.37, "Cl2": -0.42}, "work_function_eV": {"the_layer_alone": 6.02, "with_it": 6.18}, "wavenumbers_cm-1": "99 109 122 159 189 356", "to_the_nearest_spectators_Å": ["W1–O(l) 1.89", "W1–O(l) 2.18", "Cl2–O(l) 3.20"], "structure_Å": "W1 0.00 0.00 0.21; Cl2 -0.78 0.74 2.24; Si(s) -0.08 -0.05 -2.39; W(s) -1.13 2.28 -1.88; W(s) 2.32 -0.92 -1.93; Si(s) 2.52 1.31 -0.65; Si(s) -1.54 -1.66 -1.24; Si(s) -2.47 0.53 -0.36; Si(s) 1.58 -2.59 -0.14; O(l) 0.49 -1.71 0.83; O(l) 1.22 1.80 0.40; O(l) -3.66 0.70 0.83"}, "notes_on_the_results": {"doubts": ["WCl*, with the layer, moves an atom of the slab by about 1.92 Å, so it doesn't simply lie on the face as that was cut."]}, "run_times": ["a search for a fragment's layers with the learned potential PET-MAD (113 atoms): 4,256 s on 16 vCPUs (AMD EPYC).", "anneals by molecular dynamics, and relaxations with a learned potential, and not DFT (102 atoms): 132 s on one shared H100.", "relaxations with a learned potential, and not DFT, 2 runs (102 to 104 atoms): 2 to 3 s each on one shared H100.", "rev-vdW-DF2 relaxation of a slab in our DFT code, 9 runs (102 to 104 atoms): 80 to 523 s each on 16 vCPUs (AMD EPYC, Intel Xeon).", "rev-vdW-DF2 single point on a slab in our DFT code, with a search for lower electronic states, 3 runs (102 to 104 atoms): 31 to 509 s each on 16 vCPUs (AMD EPYC, Intel Xeon).", "a search for a fragment's poses with the learned potential PET-MAD (86 atoms): 199 s on 16 vCPUs (AMD EPYC).", "a search for a fragment's poses among spectators with the learned potential PET-MAD (104 atoms): 1,127 s on 16 vCPUs (AMD EPYC).", "r²SCAN+rVV10 single point on a slab in our DFT code, with a search for lower electronic states, 2 runs (102 to 104 atoms): 143 to 365 s each on 16 vCPUs (AMD EPYC, Intel Xeon).", "optB88-vdW single point on a slab in our DFT code, with a search for lower electronic states, 2 runs (102 to 104 atoms): 57 to 58 s each on 16 vCPUs (AMD EPYC).", "RPBE single point on a slab in our DFT code, with a search for lower electronic states, 2 runs (102 to 104 atoms): 41 to 52 s each on 16 vCPUs (AMD EPYC, Intel Xeon).", "rev-vdW-DF2 force constants of an adsorbate by finite differences in our DFT code (104 atoms): 206 s on 16 vCPUs (AMD EPYC)."]}